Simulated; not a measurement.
{"formula": "BaPtAl4Ge2", "space_group": "R-3m", "property": "electric field gradients and quadrupole couplings", "method": {"name": "r²SCAN", "program": "dft", "known_error": "These runs use's own PAW data, which differ from the ground state's."}, "notes": ["The gradients are for atoms at rest. Vzz is the tensor's principal value of largest size. A coupling is the size of eQVzz/h, for the isotope's tabulated quadrupole moment Q (Stone, IAEA, INDC(NDS)-0833, 2021). A site's number counts its element's sites in the structure's order.", "Spin–orbit coupling is left out, which can move the gradients at and beside Pt. In our tests it moved some heavy elements' by next to nothing, and Bi's in Bi₂Se₃ by over half.", "We haven't compared a gradient at Pt with measurement, so the known error doesn't cover it."], "caution": "Some of these results are doubtful; see the notes after them.", "structure": {"cell": {"a": 4.215, "c": 33.965}, "sites": [["Ba", "3a", 0, 0, 0], ["Pt", "3b", 0, 0, 0.5], ["Al", "6c", 0, 0, 0.1908], ["Al", "6c", 0, 0, 0.4249], ["Ge", "6c", 0, 0, 0.2668]], "relaxed_in": "r²SCAN", "starting_structure": "a guess, made by putting other elements into another crystal's structure, and relaxing or resizing it with learned potentials"}, "values": {"sites": {"Ba": {"Vzz_1e21_V_per_m2": -5.55, "asymmetry": 0.0, "isotope": "137Ba", "quadrupole_coupling_size_MHz": 31.7, "highest_NQR_line_MHz": 15.8}, "Pt": {"Vzz_1e21_V_per_m2": -12.8, "asymmetry": 0.0, "Vzz_axis": "along c (towards a neighbouring Al)"}, "Al1": {"Vzz_1e21_V_per_m2": 0.79, "asymmetry": 0.0, "isotope": "27Al", "quadrupole_coupling_size_MHz": 2.81, "highest_NQR_line_MHz": 0.843}, "Al2": {"Vzz_1e21_V_per_m2": -1.64, "asymmetry": 0.0, "isotope": "27Al", "quadrupole_coupling_size_MHz": 5.81, "highest_NQR_line_MHz": 1.74}, "Ge": {"Vzz_1e21_V_per_m2": -1.9, "asymmetry": 0.0, "isotope": "73Ge", "quadrupole_coupling_size_MHz": 9.01, "highest_NQR_line_MHz": 1.5}}}, "ground_state": {"method": "r²SCAN", "program": "dft", "energy_above_hull_meV_per_atom": 1, "magnetic_order": "none"}, "notes_on_the_results": {"notes": ["By Löwdin's projections in the DFT code, Pt's d orbitals hold 9.06 electrons, and dxy + dx²−y² − (dxz + dyz)/2 − dz² is −0.01, with z along the axis of Vzz. These counts move charge from anions to cations, so they compare only between sites with like neighbours, and to about 0.03 electron. A positive imbalance makes Vzz more positive, but uneven p orbitals, which aren't counted, often outweigh it.", "The gradient at Pt is what is left of large parts that cancel.", "At Ba, Al1, Al2 and Ge, a coarser mesh of k-points may change the gradient by up to a quarter, or by 0.04 × 10²¹ V/m² where it is small."]}, "run_times": {"this_property": ["r²SCAN single point with electric field gradients (8 atoms, 2,700 k-points): 95 s on 4 vCPUs (Intel Xeon).", "r²SCAN single point with electric field gradients on a coarser k-mesh as a check (8 atoms, 1,250 k-points): 27 s on 4 vCPUs (Intel Xeon).", "r²SCAN single point (8 atoms, 675 k-points): 19 s on 4 vCPUs (AMD EPYC).", "Together these used 9.4 vCPU-minutes."]}}